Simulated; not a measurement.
{"material": "amorphous SiO₂/largely crystalline HfO₂ with an oxide layer of 75% Ba and 25% Sc", "family": "dipole layers between amorphous silica and largely crystalline hafnia", "design": {"dopant": "Ba", "codopant": "Sc", "share": 25}, "added_cations_1e14_per_cm2": {"Ba": 5.44, "Sc": 1.81}, "method": "Learned potentials made this structure. NEP89 quenched the two films, and PET-MAD relaxed them, and then, with every mass set to 25 u, melted the middle of the stack at 5000 K, held it at 3200 K for 4.5 ps, cooled it to 1400 K in 9 ps and then to 100 K, and relaxed it. r²SCAN at 500 eV (PAW, Γ point, dipole correction) then relaxed it for up to 12 steps, towards 0.12 eV/Å. Atoms tagged 0 stayed where the potentials put them, and those tagged 2 moved as one body. The undoped stacks' and crystalline oxides' values were calculated beforehand in the DFT code, with the same PAW files. A threshold shift is the vacuum step of a blank, which is the same stack with a layer of HfO₂, less this stack's.", "check_against_measurements": "This method missed its check: for six elements, differences between mean shifts were 0.32 V off, where 0.25 was allowed and predicting no change gives 0.44. That supports a large change's direction, and not its size. The other quantities are unchecked. No measured shift was compared for Ba. Measured with Sc alone, in other stacks: −0.05 V for a whole film of its oxide, with fixed charge taken out (Adachi et al., ECS Transactions 11(4), 157, 2007).", "limits": "There is no silicon channel, gate metal or fixed charge, and the layer was put at the interface by hand. The potentials have no explicit long-range electrostatics. PET-MAD's energies favour large dipoles more than r²SCAN's do, so it probably exaggerates differences between layers. The slab's free faces can set its gap. The melt's height is fixed by an assumed volume for each oxide, which the added thickness mostly repeats.", "note": "This is one small glass. Its step scatters from glass to glass by 0.6 to 1.2 V, depending on the layer, so only the mean of many is a prediction. A state's shares are as the DFT code divides it among the atoms, and another division would give other shares.", "zero_of_the_shifts": "The blank only adds HfO₂ to HfO₂, which should shift nothing, yet its vacuum step lies 0.26 ± 0.05 V from that of the stack with no layer, for an unknown cause. So the zero of these shifts is unsure by about that much, and those from the blank were mostly more negative than the measured ones.", "threshold_shift_of_all_cells_V": {"mean": -1.13, "standard_error": 0.088, "cells": 126, "mean_from_the_stack_with_no_layer": -0.873}, "r2SCAN": {"vacuum_step_hafnia_less_silica_eV": -0.799, "slab_gap_eV": 3.969, "highest_filled_state_shares": {"O": 0.95, "Si": 0.04, "Hf": 0.0, "Ba": 0.01, "Sc": 0.0}, "lowest_empty_state_shares": {"O": 0.4, "Si": 0.0, "Hf": 0.59, "Ba": 0.0, "Sc": 0.0}, "threshold_shift_V": -0.208, "largest_force_left_eV_per_angstrom": 0.073, "dopants": {"Ba": {"effective_coordination_number": 5.53, "oxygen_bond_angstrom": 2.729, "share_of_its_oxygens_on_Si": 0.59, "share_of_its_oxygens_on_Hf": 0.5}, "Sc": {"effective_coordination_number": 5.73, "oxygen_bond_angstrom": 2.13, "share_of_its_oxygens_on_Si": 0.17, "share_of_its_oxygens_on_Hf": 0.92}}, "Si_O_Si_bridges": 43, "oxygens_on_one_Si": 10, "O_O_bonds": 0}, "structure_from_the_learned_potentials": {"cell_angstrom": [10.5, 10.5, 30.0], "elements": "O Si O Si O O O O O O Si O Si O O O O Si O Si O O O Si O O Si O O O O Si Si Si O O Si O Si O O O O O O O Si Si Si O Si O Si Si O Si O O O O Si O Si Si O O O O O O Si O O Hf O O Hf Hf Hf Hf O Hf O O Hf O Hf Hf Hf Hf O Hf O O O Hf O O Hf Hf O O O O O O O O O O O Hf Hf O O O O O Hf O Hf Hf O Hf Hf O O O Hf O O O O O O O Hf O O O O O O O Ba O Ba O Ba O Sc O O Ba O Ba Sc O O Ba O", "tags": "01110011101001001010010001100110000011100011000111010000011110111111101121121222211212222111122112211222212212121121222121121112222112111112121111111111111111111", "positions_angstrom": [[3.092, 1.121, 7.838], [9.753, 8.765, 11.544], [5.216, 5.51, 10.108], [7.311, 10.45, 10.935], [2.183, 6.984, 6.046], [3.866, 6.94, 8.087], [1.946, 2.387, 9.619], [9.948, 8.28, 10.012], [3.722, 5.419, 12.642], [9.058, 6.115, 8.756], [1.804, 10.45, 11.577], [5.565, 9.463, 7.679], [1.804, 0.98, 8.803], [0.016, 5.804, 10.7], [3.583, 2.873, 6.024], [0.832, 9.074, 6.685], [10.072, 2.977, 10.327], [8.568, 6.41, 7.245], [1.88, 10.32, 9.932], [7.041, 9.083, 8.241], [3.903, 4.361, 8.321], [9.454, 7.466, 12.485], [1.005, 6.893, 8.358], [4.42, 4.039, 6.806], [9.868, 6.897, 6.356], [7.447, 5.89, 15.633], [1.042, 2.718, 10.91], [9.535, 0.22, 5.677], [8.294, 2.97, 8.306], [3.093, 10.353, 12.434], [6.107, 0.394, 11.834], [8.001, 0.454, 6.21], [0.483, 0.132, 6.412], [3.167, 1.306, 6.233], [6.786, 10.088, 5.472], [8.024, 4.979, 6.623], [4.253, 6.32, 13.91], [6.927, 4.567, 13.265], [8.231, 3.826, 12.608], [7.524, 7.674, 7.487], [7.779, 2.079, 6.031], [0.487, 0.898, 7.858], [7.05, 9.218, 9.85], [9.476, 4.86, 12.92], [7.997, 10.326, 7.739], [5.934, 3.531, 7.013], [3.774, 6.914, 6.443], [8.54, 2.71, 9.895], [2.353, 5.423, 11.771], [5.796, 6.944, 13.592], [7.532, 3.424, 6.955], [4.96, 5.145, 14.877], [3.947, 5.738, 9.194], [5.308, 9.598, 6.082], [4.627, 8.132, 5.731], [0.841, 7.464, 6.834], [4.285, 0.281, 5.665], [7.988, 1.23, 10.158], [8.544, 2.438, 13.233], [8.581, 9.825, 11.827], [1.632, 2.909, 16.67], [4.343, 5.45, 5.979], [10.32, 6.794, 9.451], [6.496, 5.663, 14.399], [7.779, 3.71, 10.988], [1.043, 2.558, 18.212], [1.31, 6.23, 12.741], [2.66, 5.887, 10.256], [1.017, 1.406, 11.86], [1.712, 0.873, 5.6], [10.264, 6.088, 12.278], [1.822, 3.872, 11.725], [3.695, 3.059, 22.522], [8.087, 7.73, 17.28], [4.934, 5.35, 20.226], [8.896, 8.305, 24.476], [1.338, 9.959, 19.961], [10.193, 3.054, 24.104], [2.281, 8.307, 23.003], [4.945, 3.055, 24.106], [6.416, 10.055, 22.714], [7.225, 0.403, 17.37], [3.281, 10.35, 19.306], [8.945, 6.554, 22.518], [8.737, 9.895, 20.391], [8.895, 1.307, 24.476], [10.192, 6.554, 24.104], [10.194, 10.054, 24.105], [7.53, 1.304, 23.0], [3.208, 6.622, 20.124], [2.502, 8.421, 20.908], [4.78, 3.219, 20.581], [8.47, 2.02, 18.268], [8.945, 10.053, 22.519], [3.647, 8.307, 24.479], [8.252, 2.977, 20.085], [5.698, 1.521, 16.764], [3.646, 4.811, 24.48], [2.28, 4.808, 23.004], [6.628, 6.551, 20.108], [7.517, 8.27, 20.926], [0.837, 4.805, 24.526], [3.646, 1.308, 24.479], [8.896, 4.806, 24.477], [1.168, 6.556, 22.715], [8.847, 0.313, 16.248], [8.946, 3.055, 22.518], [6.089, 8.304, 24.524], [1.945, 1.326, 20.934], [6.418, 3.054, 22.715], [3.027, 2.132, 16.442], [4.944, 10.054, 24.105], [4.018, 0.834, 17.609], [10.2, 0.707, 19.863], [6.088, 1.304, 24.527], [3.601, 6.919, 18.179], [1.167, 3.055, 22.717], [1.167, 10.057, 22.716], [7.531, 4.804, 23.001], [0.391, 2.158, 15.921], [2.28, 1.306, 23.004], [10.052, 6.424, 20.396], [10.293, 8.546, 20.519], [7.53, 8.305, 23.001], [4.696, 9.996, 20.616], [2.446, 4.685, 20.893], [3.482, 2.858, 19.16], [3.695, 10.056, 22.521], [4.944, 6.554, 24.104], [6.416, 6.554, 22.714], [3.696, 6.558, 22.52], [8.664, 6.575, 19.026], [5.721, 10.242, 18.776], [0.838, 8.305, 24.528], [10.129, 4.098, 20.101], [7.793, 1.2, 20.911], [1.463, 3.086, 20.099], [7.661, 4.925, 20.914], [1.029, 9.937, 18.007], [0.838, 1.304, 24.528], [8.397, 9.428, 18.469], [6.088, 4.804, 24.526], [5.02, 7.976, 20.145], [5.119, 1.332, 21.034], [9.542, 4.611, 16.568], [6.39, 3.247, 19.414], [1.698, 7.678, 16.591], [1.712, 4.492, 16.494], [9.933, 0.671, 14.047], [6.655, 9.014, 16.529], [10.206, 0.935, 17.654], [1.218, 6.473, 19.458], [3.348, 7.421, 14.534], [5.11, 3.286, 11.121], [3.902, 9.639, 16.669], [4.722, 4.48, 17.341], [5.032, 8.393, 17.887], [9.71, 7.192, 16.423], [6.374, 6.812, 18.112], [4.923, 9.698, 13.954], [0.639, 9.397, 12.083]]}, "structure_after_r2SCAN": {"cell_angstrom": [10.5, 10.5, 30.0], "elements": "O Si O Si O O O O O O Si O Si O O O O Si O Si O O O Si O O Si O O O O Si Si Si O O Si O Si O O O O O O O Si Si Si O Si O Si Si O Si O O O O Si O Si Si O O O O O O Si O O Hf O O Hf Hf Hf Hf O Hf O O Hf O Hf Hf Hf Hf O Hf O O O Hf O O Hf Hf O O O O O O O O O O O Hf Hf O O O O O Hf O Hf Hf O Hf Hf O O O Hf O O O O O O O Hf O O O O O O O Ba O Ba O Ba O Sc O O Ba O Ba Sc O O Ba O", "tags": "01110011101001001010010001100110000011100011000111010000011110111111101121121222211212222111122112211222212212121121222121121112222112111112121111111111111111111", "positions_angstrom": [[3.092, 1.121, 7.838], [9.781, 8.732, 11.535], [5.23, 5.52, 10.087], [7.347, 10.442, 10.924], [2.183, 6.984, 6.046], [3.866, 6.94, 8.087], [1.946, 2.382, 9.609], [9.948, 8.266, 10.0], [3.766, 5.37, 12.612], [9.058, 6.115, 8.756], [1.825, 10.438, 11.559], [5.565, 9.463, 7.679], [1.804, 0.98, 8.803], [0.033, 5.798, 10.696], [3.583, 2.873, 6.024], [0.832, 9.074, 6.685], [10.09, 2.998, 10.313], [8.568, 6.41, 7.245], [1.89, 10.308, 9.912], [7.041, 9.083, 8.241], [3.903, 4.361, 8.321], [9.496, 7.446, 12.494], [1.005, 6.893, 8.358], [4.42, 4.039, 6.806], [9.868, 6.897, 6.356], [7.536, 5.768, 15.556], [1.049, 2.701, 10.905], [9.535, 0.22, 5.677], [8.294, 2.97, 8.306], [3.129, 10.381, 12.397], [6.163, 0.445, 11.82], [8.001, 0.454, 6.21], [0.483, 0.132, 6.412], [3.167, 1.306, 6.233], [6.786, 10.088, 5.472], [8.024, 4.979, 6.623], [4.32, 6.326, 13.829], [6.878, 4.492, 13.227], [8.216, 3.776, 12.616], [7.524, 7.674, 7.487], [7.779, 2.079, 6.031], [0.487, 0.898, 7.858], [7.045, 9.218, 9.844], [9.448, 4.831, 12.881], [7.997, 10.326, 7.739], [5.934, 3.531, 7.013], [3.774, 6.914, 6.443], [8.564, 2.684, 9.89], [2.376, 5.38, 11.775], [5.879, 6.904, 13.532], [7.532, 3.424, 6.955], [4.975, 5.185, 14.876], [3.947, 5.738, 9.194], [5.308, 9.598, 6.082], [4.627, 8.132, 5.731], [0.841, 7.464, 6.834], [4.285, 0.281, 5.665], [8.09, 1.177, 10.134], [8.537, 2.426, 13.316], [8.596, 9.778, 11.808], [1.729, 2.52, 16.579], [4.343, 5.45, 5.979], [10.324, 6.782, 9.45], [6.524, 5.614, 14.363], [7.778, 3.635, 10.997], [1.152, 2.139, 18.115], [1.317, 6.145, 12.762], [2.664, 5.863, 10.26], [1.0, 1.376, 11.83], [1.712, 0.873, 5.6], [10.274, 6.051, 12.278], [1.85, 3.832, 11.726], [3.762, 2.609, 22.412], [8.153, 7.326, 17.138], [4.996, 4.922, 20.071], [8.963, 7.856, 24.366], [1.425, 9.53, 19.862], [10.26, 2.604, 23.994], [2.348, 7.857, 22.894], [5.012, 2.605, 23.996], [6.483, 9.605, 22.604], [7.302, 0.017, 17.273], [3.378, 9.896, 19.248], [9.012, 6.104, 22.408], [8.816, 9.46, 20.276], [8.962, 0.858, 24.366], [10.259, 6.104, 23.994], [10.261, 9.604, 23.995], [7.597, 0.855, 22.891], [3.263, 6.193, 20.016], [2.546, 7.96, 20.805], [4.839, 2.784, 20.479], [8.562, 1.631, 18.166], [9.012, 9.604, 22.409], [3.714, 7.858, 24.37], [8.318, 2.538, 19.989], [5.767, 1.096, 16.604], [3.713, 4.362, 24.37], [2.347, 4.358, 22.895], [6.686, 6.123, 19.98], [7.609, 7.819, 20.812], [0.904, 4.355, 24.416], [3.713, 0.858, 24.369], [8.963, 4.357, 24.367], [1.234, 6.107, 22.605], [8.934, -0.077, 16.157], [9.013, 2.605, 22.408], [6.156, 7.854, 24.414], [2.011, 0.89, 20.83], [6.485, 2.604, 22.606], [3.106, 1.719, 16.326], [5.011, 9.604, 23.995], [4.11, 0.496, 17.585], [10.279, 0.275, 19.753], [6.155, 0.855, 24.417], [3.65, 6.55, 18.084], [1.234, 2.605, 22.607], [1.234, 9.607, 22.606], [7.598, 4.355, 22.891], [0.454, 1.839, 15.836], [2.346, 0.856, 22.895], [10.084, 6.022, 20.291], [10.367, 8.111, 20.406], [7.597, 7.856, 22.891], [4.811, 9.582, 20.54], [2.557, 4.205, 20.767], [3.597, 2.347, 19.023], [3.762, 9.606, 22.411], [5.01, 6.104, 23.994], [6.483, 6.105, 22.604], [3.763, 6.108, 22.41], [8.741, 6.122, 18.866], [5.806, 9.885, 18.697], [0.905, 7.855, 24.418], [10.191, 3.631, 19.997], [7.863, 0.75, 20.8], [1.514, 2.645, 20.01], [7.728, 4.497, 20.798], [1.104, 9.528, 17.915], [0.905, 0.854, 24.418], [8.449, 9.024, 18.364], [6.155, 4.354, 24.416], [5.1, 7.556, 20.054], [5.2, 0.919, 20.98], [9.67, 4.277, 16.536], [6.45, 2.8, 19.318], [1.786, 7.391, 16.477], [1.846, 4.106, 16.44], [9.887, 0.539, 13.973], [6.705, 8.655, 16.434], [10.288, 0.543, 17.566], [1.266, 5.994, 19.382], [3.392, 7.456, 14.353], [5.112, 3.27, 11.143], [3.948, 9.298, 16.641], [4.709, 4.142, 17.248], [5.093, 8.031, 17.796], [9.836, 6.843, 16.357], [6.424, 6.429, 18.006], [4.932, 9.702, 14.023], [0.678, 9.36, 12.057]]}, "run_times": ["melt and quench of 2 cells with the learned potential PET-MAD, 64 runs (161 atoms): 2,143 to 4,355 s each on 4 vCPUs (AMD EPYC, Intel Xeon).", "r²SCAN relaxation, 127 runs (161 atoms): 105 to 1,159 s each on 16 vCPUs (AMD EPYC, Intel Xeon).", "HSE06 single point, 4 runs (161 atoms): 403 to 1,160 s each on 16 vCPUs (AMD EPYC, Intel Xeon)."]}